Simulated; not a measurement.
{"property": "segregation of a dopant, solute or vacancy to a planar fault", "host": "Cu", "host_structure": "fcc", "fault": "coherent twin boundary on (1 1 1)", "guest": "Co on a site of Cu", "series": ["Guests on sites of Cu at the coherent twin boundary on (1 1 1) in fcc Cu"], "definition": "A segregation energy is that of the cell with the guest at a site, less that with it at the reference, 8.3 Å from the fault's middle. A negative one means that the fault binds the guest.", "method": "r²SCAN, with plane waves and PAW, in a fixed periodic cell of 192 sites, in which the faults lie 17 Å apart and the guest 8.8 Å from its images. The learned potential PET-MAD, which knows no charge, relaxed 15 starts, with the guest or its neighbours pushed off each site. r²SCAN relaxed every atom, from each ideal site, keeping each start's symmetry. The plane waves faded out smoothly about a cutoff of 510 eV, with Gaussian smearing of 0.2 eV, and energies are taken to zero width. It was relaxed on 4×4×1 k-points, and its energy is on 7×7×2. The DFT code's search for lower electronic states ran on each final structure, on the coarser mesh, and included magnetic ones. PBEsol and RPBE repeated the main sites as single points on r²SCAN's structures, at 390 and 390 eV. The structures were scaled by 0.997 for PBEsol and 1.027 for RPBE, which brings the pure host to that functional's own volume. There is no spin–orbit coupling, and no vibration or temperature. Neighbours are listed out to 3.08 Å, or to 1.22 times the nearest one's distance if that is more.", "known_errors": "No segregation energy has been checked directly. The changes that they imply in an intrinsic fault's energy missed their check against four measured alloys of Cu and Ag, with 5 to 10% of solute: all fell, as measured, but the median error was 75% (8 mJ/m²), and the three of Cu fell too far. Wider or longer cells, or denser k-meshes, moved the energies of ten substitutional solutes in nonmagnetic elemental metals by 0.005 eV (5%) on average, and at most by 0.02. Larger cells weren't tried in compounds. A search with three times the starts and no symmetry changed one of 13 cases drawn at random, none of them an interstitial, by over 0.01 eV. That was Ni in TiN, by 0.06, which can leave its site in several directions. A metal's expansion is an estimate, corrected by the finer mesh's stress and a guessed stiffness, and can differ by 0.05 Å from its relaxed structure's.", "doubts": ["Some of these results are doubtful; see the notes after them."], "segregation_energy_on_the_site_nearest_the_fault's_middle_eV": {"r2SCAN": 0.111, "PBEsol": 0.032, "RPBE": 0.049}, "agreement": "The methods agree on the sign. They span 0.079, or 123% of their mean size.", "lowest_site_near_the_fault": {"height_ang": -4.13, "segregation_energy_eV": {"r2SCAN": 0.0, "PBEsol": -0.008, "RPBE": -0.002}}, "sites": [{"height_ang": 0.0, "segregation_energy_eV": {"r2SCAN": 0.111, "PBEsol": 0.032, "RPBE": 0.049}, "r2SCAN": {"without_the_guest": {"stacking": "hexagonal", "neighbours_ang": "12 Cu at 2.530", "bader_charge_e": 0.0}, "neighbours_ang": "6 Cu at 2.522, 6 Cu at 2.537", "move_off_the_site_ang": 0.0, "bader_charge_e": 0.18, "moment_muB": 1.8}}, {"height_ang": -2.07, "segregation_energy_eV": {"r2SCAN": 0.004, "PBEsol": 0.012, "RPBE": 0.01}, "r2SCAN": {"without_the_guest": {"stacking": "cubic", "neighbours_ang": "9 Cu at 2.528, 3 Cu at 2.532", "bader_charge_e": 0.0}, "neighbours_ang": "12 Cu at 2.532", "move_off_the_site_ang": 0.0, "bader_charge_e": 0.19, "moment_muB": 1.84, "segregation_on_the_coarser_mesh_eV": 0.004}}, {"height_ang": -4.13, "segregation_energy_eV": {"r2SCAN": 0.0, "PBEsol": -0.008, "RPBE": -0.002}, "r2SCAN": {"without_the_guest": {"stacking": "cubic", "neighbours_ang": "12 Cu at 2.528", "bader_charge_e": 0.0}, "neighbours_ang": "12 Cu at 2.530", "move_off_the_site_ang": 0.0, "bader_charge_e": 0.19, "moment_muB": 1.83, "segregation_on_the_coarser_mesh_eV": 0.002}}, {"height_ang": -6.2, "segregation_energy_eV": {"r2SCAN": 0.0}, "r2SCAN": {"without_the_guest": {"stacking": "cubic", "neighbours_ang": "12 Cu at 2.528", "bader_charge_e": 0.0}, "neighbours_ang": "12 Cu at 2.531", "move_off_the_site_ang": 0.0, "bader_charge_e": 0.19, "moment_muB": 1.83, "segregation_on_the_coarser_mesh_eV": 0.002}}, {"height_ang": -8.26, "role": "the reference", "stands_at_eV": 0.0, "r2SCAN": {"without_the_guest": {"stacking": "cubic", "neighbours_ang": "12 Cu at 2.528", "bader_charge_e": 0.0}, "neighbours_ang": "12 Cu at 2.531", "move_off_the_site_ang": 0.0, "bader_charge_e": 0.19, "moment_muB": 1.83}}], "change_in_the_fault's_energy_for_each_percent_of_those_sites_mJ_per_m2": {"about": "It's an estimate for dilute guests spread at random, with no segregation. One part sums the energies on the 5 atomic planes of Cu nearest the fault, and is uncertain by about 0.7, from the reference alone. The other is from the fault's own stress, as each per cent changes the lattice by +0.014%, taken as alike along all axes.", "r2SCAN": 3.4, "its_parts": {"from_the_sites": 3.4, "from_the_lattice": 0.0}}, "relaxation_volume_at_the_reference_from_the_cell's_pressure_r2SCAN_ang3": 0.5, "clean_fault_r2SCAN": {"energy_mJ_per_m2": 24.3, "expansion_along_the_normal_ang": 0.01, "volume_for_each_site_ang3": 11.43}, "perfect_crystal_r2SCAN": {"space_group": "Fm-3m (225)", "unstrained_cell_to_which_the_indices_refer": {"a_ang": 3.576, "b_ang": 3.576, "c_ang": 3.576, "alpha": 90.0, "beta": 90.0, "gamma": 90.0}, "bulk_modulus_at_fixed_shape_and_sites_GPa": 162}, "structures_r2SCAN": {"about": "The atoms are those nearest the guest, in Å from it, with z along the fault's normal.", "cell_ang": [[7.585, -4.379, 0.0], [0.0, 8.759, 0.0], [0.0, 0.0, 33.043]], "at_a_height_of_0.0_ang": ["Co 0.000 0.000 0.000", "Cu 1.264 2.182 0.000", "Cu 2.522 0.004 0.000", "Cu -1.258 -2.186 0.000", "Cu 1.258 -2.186 0.000", "Cu -2.522 0.004 0.000", "Cu -1.264 2.182 0.000", "Cu -1.263 0.729 -2.076", "Cu -1.263 0.729 2.076", "Cu 0.000 -1.459 -2.076", "Cu 0.000 -1.459 2.076", "Cu 1.263 0.729 -2.076", "Cu 1.263 0.729 2.076", "Cu -2.526 -1.459 -2.068", "Cu -2.526 -1.459 2.068", "Cu 2.526 -1.459 -2.068", "Cu 2.526 -1.459 2.068", "Cu 0.000 2.917 -2.068", "Cu 0.000 2.917 2.068", "Cu -3.789 -2.188 0.000", "Cu 0.000 4.375 0.000", "Cu 3.789 -2.188 0.000", "Cu -2.530 2.920 -2.069", "Cu -2.530 2.920 2.069", "Cu 1.264 -3.650 -2.069", "Cu 1.264 -3.650 2.069", "Cu -1.265 -0.730 -4.138", "Cu -1.265 -0.730 4.138", "Cu 0.000 1.460 -4.138", "Cu 0.000 1.460 4.138"], "at_the_reference": ["Co 0.000 0.000 0.000", "Cu 1.266 0.731 -2.066", "Cu 1.265 2.192 0.000", "Cu 2.531 0.000 0.000", "Cu -1.266 -0.731 2.066", "Cu -1.265 -2.192 0.000", "Cu 1.266 -0.731 2.066", "Cu 0.000 -1.461 -2.066", "Cu 1.265 -2.192 0.000", "Cu -2.531 0.000 0.000", "Cu 0.000 1.461 2.066", "Cu -1.266 0.731 -2.066", "Cu -1.265 2.192 0.000", "Cu 2.527 1.459 2.064", "Cu -2.527 -1.459 -2.064", "Cu 0.000 -2.918 2.064", "Cu 2.527 -1.459 -2.064", "Cu -2.527 1.459 2.064", "Cu 0.000 2.918 -2.064", "Cu 3.793 2.190 0.000", "Cu 0.000 4.379 0.000", "Cu 3.793 -2.190 0.000", "Cu 1.265 0.730 4.131", "Cu -1.265 -0.730 -4.131", "Cu 0.000 -1.460 4.131", "Cu 1.265 -0.730 -4.131", "Cu -1.265 0.730 4.131", "Cu 0.000 1.460 -4.131", "Cu 2.530 -2.921 2.066", "Cu 1.264 -3.651 -2.066"]}, "notes_on_the_results": {"doubts": ["In r²SCAN the DFT code warned of lowered_symmetry."]}, "run_times": ["r²SCAN relaxation of the perfect crystal, in the DFT code (1 atoms): 12 s on 8 vCPUs (AMD EPYC).", "r²SCAN relaxation of a fault, with single points of it and of the perfect crystal, in the DFT code, in which at least one calculation stopped for want of memory (16 atoms): 551 s on 16 vCPUs (AMD EPYC).", "a search of a guest's sites and forms on the learned potential PET-MAD (192 atoms): 69 s on 16 vCPUs (Intel Xeon).", "r²SCAN runs of the wide cell without a guest, in the DFT code, 2 runs (192 atoms): 55 to 359 s each on 16 vCPUs (AMD EPYC).", "r²SCAN relaxation and single point of a guest at one site, in the DFT code, 4 runs (192 atoms): 1,069 to 2,539 s each on 32 vCPUs (AMD EPYC).", "r²SCAN relaxation and single point of a guest at one site, in the DFT code (192 atoms): 1,189 s on 16 vCPUs (AMD EPYC).", "PBEsol search for the perfect crystal's volume, in the DFT code (1 atoms): 4 s on 8 vCPUs (AMD EPYC).", "PBEsol single points on r²SCAN's structures, in the DFT code, 4 runs (192 atoms): 1,176 to 2,820 s each on 16 vCPUs (AMD EPYC).", "RPBE search for the perfect crystal's volume, in the DFT code (1 atoms): 6 s on 8 vCPUs (AMD EPYC).", "RPBE single points on r²SCAN's structures, in the DFT code, 4 runs (192 atoms): 915 to 1,693 s each on 16 vCPUs (AMD EPYC)."]}